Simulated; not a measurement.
{"formula": "KCuPdO2", "space_group": "Imma", "property": "band gap", "method": {"name": "HSE06, without phonons or spin–orbit coupling, but for the values that name the coupling", "program": "dft", "known_error": "We have no test on such crystals, and in our tests on nine compounds of Pd, Pt or Ir without moments, none an oxide, fluoride or chloride, HSE06 missed the measured gap by 0.3 eV on average, either way."}, "notes": ["If this gap lies between the filled and the empty d levels of Pd, excitations within that shell can absorb light far below it.", "HSE06's band edges were sought on its k-mesh, at points where the ground state's bands lie at or near their edges, and where its own levels pointed to a narrower gap. So a place that symmetry doesn't fix is usually taken from those bands, and is only rough.", "Coordinates of k are in the reciprocal axes of the conventional cell.", "The remaining notes are on the crystal's structure and ground state.", "r²SCAN binds monovalent Cu in oxides too weakly against divalent Cu and the metal, by about 0.1 eV for each Cu atom in our test against measurement. So it makes Cu₂O unstable against CuO and Cu, though the real one is stable."], "values": {"band_gap_eV": 2.7, "gap_type": "indirect", "valence_top_at": "Γ", "conduction_bottom_at": "zone-boundary point k = (0.5, 0.5, 0.5)", "least_direct_gap_eV": 3.22, "least_direct_gap_at": "near k = (0.42, 0, 0.03)", "band_gap_with_spin_orbit_eV": 2.68}, "structure": {"cell": {"a": 5.801, "b": 6.427, "c": 9.004}, "sites": [["K", "4e", 0, 0.25, 0.6095], ["Cu", "4a", 0, 0, 0], ["Pd", "4c", 0.25, 0.25, 0.25], ["O", "8h", 0, 0.0385, 0.1975]], "relaxed_in": "r²SCAN", "starting_structure": "a calculated one, made by putting other elements into a structure from the Materials Project or the Crystallography Open Database and relaxing it with the learned potential PET-OMat"}, "ground_state": {"method": "r²SCAN", "program": "dft", "energy_above_hull_meV_per_atom": 35, "band_gap_eV": 1.48, "magnetic_order": "none"}, "notes_on_the_results": {"notes": ["The gap with spin–orbit coupling is HSE06's, less the 0.02 eV that the coupling takes from the gap in r²SCAN on this structure."]}, "run_times": {"this_property": ["HSE06 single point with band energies (10 atoms, 5×5×5 k-mesh, bands at 8 k-points): 37 s on 16 vCPUs (Intel Xeon).", "r²SCAN+SOC single point with band energies (10 atoms, 4×4×4 k-mesh, with a search for the band edges over many further k-points): 11 s on 16 vCPUs (Intel Xeon).", "Together these used 13 vCPU-minutes.", "Of these, the runs added for a study of the band edges with spin–orbit coupling (methods run: r²SCAN+SOC) used 2.9 vCPU-minutes.", "A calculation may also rest on runs that weren't added for it."]}}